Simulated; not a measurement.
{"formula": "Ba2Sr3CaMg2Si4O16", "space_group": "P3m1", "property": "effective masses", "method": {"name": "r²SCAN without spin–orbit coupling or phonons, as the bare bands' conductivity masses, averaged over each edge's carriers at 300 K", "program": "The DFT code and BoltzTraP2 26.3.1", "known_error": "We have no test on bands as narrow as its holes', whose masses depend strongly on the functional, and whose real carriers often hop as small polarons, while in our tests the electrons' masses of 12 semiconductors were 8% off HSE06's."}, "notes": ["A carrier's mass is the harmonic mean over directions.", "The distance to the next band is the least at one k-point, among the states within 0.1 eV of the edge.", "The calculated cell is nearly 2 copies of a smaller one. That folds the bands, so the next band can be the same one, brought from another wavevector.", "The remaining notes are on the crystal's structure and ground state.", "The gap in r²SCAN is typically 20 to 30% too narrow, by our tests."], "structure": {"cell": {"a": 5.48, "c": 13.924}, "sites": [["Ba", "1a", 0, 0, 0], ["Ba", "1a", 0, 0, 0.4973], ["Sr", "1b", "1/3", "2/3", 0.1703], ["Sr", "1b", "1/3", "2/3", 0.6682], ["Sr", "1c", "2/3", "1/3", 0.8289], ["Ca", "1c", "2/3", "1/3", 0.3314], ["Mg", "1a", 0, 0, 0.2506], ["Mg", "1a", 0, 0, 0.7471], ["Si", "1b", "1/3", "2/3", 0.3853], ["Si", "1b", "1/3", "2/3", 0.8843], ["Si", "1c", "2/3", "1/3", 0.1157], ["Si", "1c", "2/3", "1/3", 0.6093], ["O", "1b", "1/3", "2/3", 0.5], ["O", "1b", "1/3", "2/3", 0.9991], ["O", "1c", "2/3", "1/3", 0.0006], ["O", "1c", "2/3", "1/3", 0.4935], ["O", "3d", 0.175, 0.825, 0.3382], ["O", "3d", 0.1748, 0.8252, 0.8369], ["O", "3d", 0.8248, 0.1752, 0.163], ["O", "3d", 0.8248, 0.1752, 0.6573]], "relaxed_in": "r²SCAN", "starting_structure": "a calculated one from the Materials Project"}, "values": {"electron_mass_mₑ": 0.44, "electron_masses_by_direction_mₑ": {"in the ab plane": 0.41, "along c": 0.54}, "electron_density_of_states_mass_mₑ": 0.44, "effective_density_of_conduction_states_at_300_K_per_cm3": 7.3e+18, "distance_to_the_next_conduction_band_eV": 0.39, "hole_mass_mₑ": 5.7, "hole_masses_by_direction_mₑ": {"in the ab plane": 12, "along c": 2.8}, "hole_density_of_states_mass_mₑ": 8.4, "effective_density_of_valence_states_at_300_K_per_cm3": 6.2e+20, "distance_to_the_next_valence_band_eV": 0.03}, "ground_state": {"method": "r²SCAN", "program": "dft", "energy_above_hull_meV_per_atom": 7, "magnetic_order": "none"}, "run_times": {"this_property": ["r²SCAN single point with band energies, 6 runs (28 atoms, 36 k-points): from 14 s (bands at 19 k-points) to 2.0 min (bands at 320 k-points) on 16 vCPUs (AMD EPYC), summing to 5.8 min.", "BoltzTraP2, band interpolation and Boltzmann transport (28 atoms, 15 bands, 388 irreducible k-points): 13 s on 4 vCPUs (AMD EPYC).", "Together these used 93 vCPU-minutes."]}}